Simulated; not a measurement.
{"formula": "C10H10N2NaO4ReS2", "space_group": "P-1", "property": "band gap under pressure", "method": {"name": "r²SCAN+rVV10, from cells of slightly less and more volume with the shape and atoms relaxed, at 0 K", "program": "dft", "known_error": "In our tests of r²SCAN on nine mostly stiff crystals without moments, the gap's dE/d ln V was on average 1.0 eV from the measured one and its dE/dP 7 meV per GPa, though a soft crystal's error per GPa can be many times that."}, "notes": ["The slopes leave out spin–orbit coupling, which can change them.", "The remaining notes are on the crystal's structure and ground state.", "The gap in r²SCAN+rVV10 is typically 20 to 30% too narrow, by our tests."], "caution": "Some of these results are doubtful; see the notes after them.", "values": {"gap_slope_with_pressure_meV_per_GPa": -30.6, "gap_slope_with_log_volume_eV": 0.52, "least_direct_gap_slope_with_log_volume_eV": 0.55, "hydrostatic_bulk_modulus_GPa": 17.1}, "structure": {"cell": {"a": 7.744, "b": 9.518, "c": 9.922, "alpha": 103.38, "beta": 110.99, "gamma": 99.8}, "sites": [["Na", "2i", 0.2084, 0.1332, 0.1387], ["Re", "2i", 0.395, 0.7986, 0.1696], ["C", "2i", 0.0785, 0.3181, 0.6597], ["C", "2i", 0.1186, 0.3639, 0.8141], ["C", "2i", 0.1531, 0.4126, 0.5942], ["C", "2i", 0.2344, 0.5091, 0.9062], ["C", "2i", 0.2529, 0.4874, 0.152], ["C", "2i", 0.2701, 0.5567, 0.6849], ["C", "2i", 0.2747, 0.0579, 0.4943], ["C", "2i", 0.3084, 0.6042, 0.8387], ["C", "2i", 0.34, 0.5729, 0.32], ["C", "2i", 0.4084, 0.2014, 0.5101], ["O", "2i", 0.1003, 0.965, 0.8827], ["O", "2i", 0.1654, 0.3536, 0.1052], ["O", "2i", 0.2184, 0.8855, 0.1577], ["O", "2i", 0.3912, 0.245, 0.3992], ["N", "2i", 0.2838, 0.5727, 0.0638], ["N", "2i", 0.4551, 0.722, 0.3473], ["H", "2i", -0.0145, 0.2062, 0.5894], ["H", "2i", 0.0588, 0.2886, 0.8623], ["H", "2i", 0.1842, 0.8993, 0.8962], ["H", "2i", 0.1269, 0.0103, 0.8115], ["H", "2i", 0.1194, 0.3755, 0.4735], ["H", "2i", 0.127, 0.0638, 0.44], ["H", "2i", 0.2223, 0.577, 0.3563], ["H", "2i", 0.2911, 0.9637, 0.4178], ["H", "2i", 0.3311, 0.6333, 0.6375], ["H", "2i", 0.426, 0.5089, 0.3805], ["S", "2i", 0.3175, 0.0267, 0.6764], ["S", "2i", 0.4555, 0.7864, 0.9579]], "relaxed_in": "r²SCAN+rVV10", "starting_structure": "a measured one from the Crystallography Open Database"}, "ground_state": {"method": "r²SCAN+rVV10", "program": "dft", "energy_above_hull_meV_per_atom": 172, "band_gap_eV": 2.77, "band_gap_with_spin_orbit_eV": 2.69, "magnetic_order": "none"}, "notes_on_the_results": {"notes": ["With 2% less and more volume (steps of 0.02 in ln V), and the shape and atoms relaxed, the pressure changes by +0.37 and −0.31 GPa, which is a bulk modulus of 17.1 GPa. Each 1% of volume changes a by 0.55%, b by 0.20% and c by 0.25%, and the angles too.", "The r²SCAN+rVV10 gap changes by −10 meV when squeezed and by +10 meV when stretched, so dE/d ln V is 0.52 eV and dE/dP is −30.6 meV per GPa.", "The least direct gap changes by −11 meV when squeezed and by +11 meV when stretched, so its dE/d ln V is 0.55 eV and its dE/dP is −32.3 meV per GPa.", "A slope of under 1 eV in the volume is within the method's error, so even its sign is unsure."]}, "run_times": {"this_property": ["r²SCAN+rVV10 relaxation in a fixed cell, 11 runs (60 atoms, 72 k-points): from 34 s (1 step) to 3.9 min (10 steps) on 16 vCPUs (AMD EPYC), summing to 21 min.", "r²SCAN+rVV10 single point with band energies, 3 runs (60 atoms, 18 k-points, bands at 67 k-points): 17 to 28 s each on 16 vCPUs (AMD EPYC), summing to 71 s.", "Together these used 5.8 vCPU-hours."]}}